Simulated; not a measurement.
{"series": "The ions of HfFₙ(NH3), in the gas", "what_changes": "the number of F ligands, n", "about": "These values are gathered from the members' own records, and the series may have further members that aren't given here. A pair of members is compared in the methods that have both. The methods disagree on it if two put it in opposite orders, each by more than any stated margin, and it's otherwise too close to tell if one is within that margin. Signs are counted likewise. A percentage is null where the mean size is within the margin. Agreement between methods doesn't show that they're right.", "quantities": [{"quantity": "the vertical ionisation energy, in eV", "methods_and_checks": ["Single points in PySCF, in a triple-zeta basis with diffuse functions (quadruple zeta for CCSD(T)), on ωB97X-D3(BJ) structures, with a shared spin–orbit shift and, unless the value is vertical, zero-point energy. A member may never have been made. The check that follows covers only the members that are marked as within it. On 24 measured vertical ionisation energies of transition metals' compounds (d⁰ and d¹⁰ halides and oxides, metallocenes and two carbonyls), ωB97M-V is off by a mean of 0.22 eV (2.3%), which passes the limit of 5% that was set beforehand, as do its trends."], "members": [{"member": "Hf(NH3)", "note": "In the reference determinant of CCSD(T), Hf(NH3)⁺ at the neutral's structure is a mixture of spins (⟨S²⟩ is 1.13, against 0.75 for a pure doublet), which makes CCSD(T) and B2GP-PLYP-D3(BJ) less sure.", "ωB97M-V": 5.26, "PBE0-D3(BJ)": 5.39, "r²SCAN-D4": 5.37, "B2GP-PLYP-D3(BJ)": 5.35, "CCSD(T)": 5.37}, {"member": "HfF(NH3)", "note": "In ωB97M-V, HfF(NH3)⁺ at the neutral's structure is a mixture of spins (⟨S²⟩ is 0.34, against 0.00 for a pure singlet), and no energy is corrected for that.", "ωB97M-V": 5.88, "PBE0-D3(BJ)": 5.92, "r²SCAN-D4": 5.85, "B2GP-PLYP-D3(BJ)": 5.95, "CCSD(T)": 5.98}, {"member": "HfF2(NH3)", "ωB97M-V": 6.4, "PBE0-D3(BJ)": 6.25, "r²SCAN-D4": 6.23, "B2GP-PLYP-D3(BJ)": 6.34, "CCSD(T)": 6.48}, {"member": "HfF3(NH3)", "ωB97M-V": 6.93, "PBE0-D3(BJ)": 7.04, "r²SCAN-D4": 7.07, "B2GP-PLYP-D3(BJ)": 6.96, "CCSD(T)": 6.94}, {"member": "HfF4(NH3)", "ωB97M-V": 12.99, "PBE0-D3(BJ)": 12.55, "r²SCAN-D4": 12.03, "B2GP-PLYP-D3(BJ)": 13.13, "CCSD(T)": 13.27}], "agreement": {"margin": 0.05, "all methods": {"on_each_member's_sign": {"agree": 5, "disagree": 0}, "on_each_pair's_order": {"agree": 10, "disagree": 0}}, "PBE0-D3(BJ) against ωB97M-V": {"on_each_member's_sign": {"agree": 5, "disagree": 0}, "on_each_pair's_order": {"agree": 10, "disagree": 0}, "mean_difference": -0.062, "mean_absolute_difference_as_percent_of_the_mean_size": 2.3, "mean_absolute_difference_in_changes_between_members_as_percent_of_their_mean_size": 8.5}, "r²SCAN-D4 against ωB97M-V": {"on_each_member's_sign": {"agree": 5, "disagree": 0}, "on_each_pair's_order": {"agree": 10, "disagree": 0}, "mean_difference": -0.182, "mean_absolute_difference_as_percent_of_the_mean_size": 3.8, "mean_absolute_difference_in_changes_between_members_as_percent_of_their_mean_size": 15.0}, "B2GP-PLYP-D3(BJ) against ωB97M-V": {"on_each_member's_sign": {"agree": 5, "disagree": 0}, "on_each_pair's_order": {"agree": 10, "disagree": 0}, "mean_difference": 0.054, "mean_absolute_difference_as_percent_of_the_mean_size": 1.0, "mean_absolute_difference_in_changes_between_members_as_percent_of_their_mean_size": 2.8}, "CCSD(T) against ωB97M-V": {"on_each_member's_sign": {"agree": 5, "disagree": 0}, "on_each_pair's_order": {"agree": 10, "disagree": 0}, "mean_difference": 0.116, "mean_absolute_difference_as_percent_of_the_mean_size": 1.5, "mean_absolute_difference_in_changes_between_members_as_percent_of_their_mean_size": 3.5}}}, {"quantity": "the adiabatic ionisation energy, in eV", "methods_and_checks": ["Single points in PySCF, in a triple-zeta basis with diffuse functions (quadruple zeta for CCSD(T)), on ωB97X-D3(BJ) structures, with a shared spin–orbit shift and, unless the value is vertical, zero-point energy. A member may never have been made. Each ion has the lowest form that any start reached. Other isomers weren't searched for, and may lie lower. The check that follows covers only the members that are marked as within it. On 23 measured adiabatic ionisation energies of transition metals' compounds (small oxides, carbonyls, Cp compounds and three monofluorides), ωB97M-V is off by a mean of 0.22 eV (2.9%), which passes the limit of 5% that was set beforehand, as do its trends."], "members": [{"member": "Hf(NH3)", "note": "In the reference determinant of CCSD(T), Hf(NH3)⁺ is a mixture of spins (⟨S²⟩ is 1.07, against 0.75 for a pure doublet), which makes CCSD(T) and B2GP-PLYP-D3(BJ) less sure.", "ωB97M-V": 5.19, "PBE0-D3(BJ)": 5.3, "r²SCAN-D4": 5.28, "B2GP-PLYP-D3(BJ)": 5.27, "CCSD(T)": 5.3}, {"member": "HfF(NH3)", "note": "In ωB97M-V, HfF(NH3)⁺ is a mixture of spins (⟨S²⟩ is 0.32, against 0.00 for a pure singlet), and no energy is corrected for that.", "ωB97M-V": 5.86, "PBE0-D3(BJ)": 5.87, "r²SCAN-D4": 5.8, "B2GP-PLYP-D3(BJ)": 5.94, "CCSD(T)": 5.98}, {"member": "HfF2(NH3)", "ωB97M-V": 6.03, "PBE0-D3(BJ)": 5.82, "r²SCAN-D4": 5.8, "B2GP-PLYP-D3(BJ)": 5.96, "CCSD(T)": 6.12}, {"member": "HfF3(NH3)", "ωB97M-V": 5.8, "PBE0-D3(BJ)": 5.84, "r²SCAN-D4": 5.87, "B2GP-PLYP-D3(BJ)": 5.82, "CCSD(T)": 5.84}, {"member": "HfF4(NH3)", "note": "HfF4(NH3)⁺ has 1 stretched or broken Hf–N bond (4.58 Å). Without the long bond, its pieces are HfF4 (Hirshfeld charge +0.19) and NH3 (Hirshfeld charge +0.81). So this value isn't comparable with an intact ion's.", "ωB97M-V": 10.54, "PBE0-D3(BJ)": 10.36, "r²SCAN-D4": 10.32, "B2GP-PLYP-D3(BJ)": 10.49, "CCSD(T)": 10.53}], "agreement": {"margin": 0.05, "all methods": {"on_each_member's_sign": {"agree": 5, "disagree": 0}, "on_each_pair's_order": {"agree": 7, "disagree": 2, "too_close_to_tell": 1}}, "PBE0-D3(BJ) against ωB97M-V": {"on_each_member's_sign": {"agree": 5, "disagree": 0}, "on_each_pair's_order": {"agree": 7, "disagree": 0, "too_close_to_tell": 3}, "mean_difference": -0.046, "mean_absolute_difference_as_percent_of_the_mean_size": 1.6, "mean_absolute_difference_in_changes_between_members_as_percent_of_their_mean_size": 7.9}, "r²SCAN-D4 against ωB97M-V": {"on_each_member's_sign": {"agree": 5, "disagree": 0}, "on_each_pair's_order": {"agree": 7, "disagree": 2, "too_close_to_tell": 1}, "mean_difference": -0.07, "mean_absolute_difference_as_percent_of_the_mean_size": 2.0, "mean_absolute_difference_in_changes_between_members_as_percent_of_their_mean_size": 8.5}, "B2GP-PLYP-D3(BJ) against ωB97M-V": {"on_each_member's_sign": {"agree": 5, "disagree": 0}, "on_each_pair's_order": {"agree": 9, "disagree": 0, "too_close_to_tell": 1}, "mean_difference": 0.012, "mean_absolute_difference_as_percent_of_the_mean_size": 0.9, "mean_absolute_difference_in_changes_between_members_as_percent_of_their_mean_size": 3.9}, "CCSD(T) against ωB97M-V": {"on_each_member's_sign": {"agree": 5, "disagree": 0}, "on_each_pair's_order": {"agree": 10, "disagree": 0}, "mean_difference": 0.07, "mean_absolute_difference_as_percent_of_the_mean_size": 1.1, "mean_absolute_difference_in_changes_between_members_as_percent_of_their_mean_size": 3.0}}}, {"quantity": "the adiabatic electron affinity, in eV"}, {"quantity": "the peak of the total cross section for ionisation by electrons, in Å²", "methods_and_checks": ["The binary-encounter-Bethe (BEB) model, on PySCF's Hartree–Fock orbitals with its threshold moved to DFT's ionisation energy, or on G₀W₀'s levels from ωB97X-D3(BJ). Both have core potentials beyond Ne. On 1 measured peak cross section of a transition metal's compound, BEB on Hartree–Fock's levels is off by 0.30 Å² (2.0%), but that is too few to judge."], "members": [{"member": "Hf(NH3)", "BEB on Hartree–Fock's levels": 13.5, "BEB on G₀W₀'s levels": 13.4}, {"member": "HfF(NH3)", "BEB on Hartree–Fock's levels": 10.5, "BEB on G₀W₀'s levels": 11.6}, {"member": "HfF2(NH3)", "BEB on Hartree–Fock's levels": 9.64, "BEB on G₀W₀'s levels": 11.1}, {"member": "HfF3(NH3)", "BEB on Hartree–Fock's levels": 9.37, "BEB on G₀W₀'s levels": 11.1}, {"member": "HfF4(NH3)", "BEB on Hartree–Fock's levels": 9.52, "BEB on G₀W₀'s levels": 11.4}], "agreement": {"BEB on G₀W₀'s levels against BEB on Hartree–Fock's levels": {"on_each_member's_sign": {"agree": 5, "disagree": 0}, "on_each_pair's_order": {"agree": 8, "disagree": 1, "too_close_to_tell": 1}, "mean_difference": 1.21, "mean_absolute_difference_as_percent_of_the_mean_size": 11.9, "mean_absolute_difference_in_changes_between_members_as_percent_of_their_mean_size": 49.7}}}, {"quantity": "the mean static electronic polarisability, in Å³", "methods_and_checks": ["ωB97M-V without its VV10 term, in PySCF, with all electrons in x2c-TZVPPall and diffuse functions. The polarisability is the electronic part alone, from the dipole in small static fields. The check that follows covers only the members that are marked as within it. On 16 measured polarisabilities (of hydrides, halides, three metallocenes and OsO4), ωB97M-V is off by a mean of 0.31 Å³ (3.6%), which passes the limit of 6% that was set beforehand, as do its trends."], "members": [{"member": "Hf(NH3)", "ωB97M-V": 20.2}, {"member": "HfF(NH3)", "ωB97M-V": 16.7}, {"member": "HfF2(NH3)", "ωB97M-V": 14.1}, {"member": "HfF3(NH3)", "ωB97M-V": 9.3}, {"member": "HfF4(NH3)", "ωB97M-V": 6.98}]}]}